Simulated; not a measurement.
{"step": "CH2CH* → CH2* + CH*", "face": "CoSi₂(110)", "about": "Part of a network of reactions for the thermal atomic layer deposition of CoSi2 on itself. The slab was cut from the crystal at rev-vdW-DF2's lattice (a = 5.349 Å), and is 7.6 Å thick, with its lowest 60% of atoms held and Co and Si outermost. In rev-vdW-DF2 its surface energy is 16% above that of the lowest face that was tried, (111), at chemical potentials midway between those of the film's equilibria with its two neighbouring solids. In rev-vdW-DF2's tests of this slab with Cl, CO and an adatom, a finer k-mesh than the energies' moved an energy of adsorption by up to 0.03 eV (1.8%), a wider cell (where the site was the same) by 0.02 eV (1.3%), and more held layers by 0.03 eV (1.8%), where the percentages are of those energies' mean size.", "method": "Plane-wave PAW DFT in our DFT code. rev-vdW-DF2 made the structures and vibrations, from starts that learned potentials proposed, and r²SCAN+rVV10, optB88-vdW and RPBE are single points on those structures. optB88-vdW is close kin to rev-vdW-DF2, so their agreement shows little, and RPBE has no dispersion, so it binds large fragments too weakly. A star marks what is adsorbed. Each fragment is alone in its cell on a clean face, where a film that grows is crowded and rough. Energies are electronic, with no zero-point energy unless they say so. The slab is Co30Si60, with its lowest 54 atoms held, in a cell of 1.21 nm² by 22.5 Å, with a dipole correction. Its k-mesh is 2×2 shifted for structures and 3×3 shifted for energies, which are extrapolated from a Gaussian smearing of 0.2 eV. Each energy had a search for lower electronic states. rev-vdW-DF2's also tested for a magnet, and the other methods have spin only where it found one. Wavenumbers are with the slab held still, so by the reduced mass the stretch of a bond to one of its atoms is too low, by up to about half where that atom is much the lighter. Reactants and products are each at their lowest found, and apart, from runs that aren't among those timed here. Atoms count as bonded within 1.22 times the sum of their covalent radii plus 0.1 Å, and hollows of different stacking aren't told apart.", "search": "The learned potential PET-MAD began 18 scans and 40 guesses with the bonds half made, and refined the lowest, which it also tried at 24 other places. Another learned potential climbed from 32 copies of the lowest tops. DFT tried 4 of the lowest paths, and a lower one may exist. Moves between sites and conformers are taken to be faster than the step. One calculator jumped between all these structures, which is the likely cause of any warning on its trajectory's energy.", "known_errors": ["Against 15 barriers of small molecules on Ru, Rh, Ir and NiAl, derived from measurements (three are those of functionals that match molecular beams, one of them RPBE), the mean absolute error was 0.41 eV (46% of the mean size) in rev-vdW-DF2, 0.50 (55%) in r²SCAN+rVV10, 0.35 (39%) in optB88-vdW and 0.16 (18%) in RPBE. On average rev-vdW-DF2 put the 7 from the gas 0.56 eV (77%) too low, the 5 splittings on the surface 0.29 eV (31%) too low and the 3 recombinations 0.28 eV (22%) too high. In rev-vdW-DF2, 29 differences between them of over 0.2 eV (0.87 on average) were 58% off, and 86% had the right sign. So rev-vdW-DF2 missed our pass mark (0.2 eV and 25%, with differences under 50% off and 85% right in sign). RPBE met it. Trends between faces are barely tested. No measured case had a halogen, a precursor or a large ligand, or was on Mo or a silicide.", "A random 162 steps were searched again on PET-MAD alone, about three times as hard and from another seed. In rev-vdW-DF2 its top was over 0.1 eV lower (about 14% of a typical barrier) in 24, and that much higher in 11. Only 10 of the lower ones were converged saddles that lead to the products, and those were at most 0.5 eV lower.", "As a test of the program alone, VASP made r²SCAN+rVV10 single points on the same structures for 1099 steps of smaller fragments without spin. Its barriers differed from our DFT code's by a mean 0.004 eV (0.6% of their mean size), and by at most 0.03."], "outcome": "The top is a saddle that was converged on DFT's forces, with a negative curvature along its mode. DFT relaxations from its two sides gave the structures before and after it. Those could stop at 0.05 eV/Å, so either may be a shelf and no true minimum.", "top_above_the_reactants_eV": {"rev-vdW-DF2": 1.16, "r²SCAN+rVV10": 1.17, "optB88-vdW": 1.14, "RPBE": 1.2, "range": "0.06 eV, 5% of their mean size (0.03 eV without RPBE)"}, "reaction_energy_eV": {"rev-vdW-DF2": -0.04, "r²SCAN+rVV10": -0.27, "optB88-vdW": -0.04, "RPBE": -0.04, "range": "0.23 eV, of values near zero (0.23 eV without RPBE)", "signs": "agree"}, "rates": {"about": "By transition-state theory, at kT/h over the highest in free energy of the top and the two sides, with no tunnelling, diffusion or count of equivalent paths. Where two fragments meet, a constant is per site, and is to be multiplied by both coverages. The adsorbate's atoms vibrate harmonically on a rigid slab, with imaginary modes and those under 50 cm⁻¹ raised to that, which understates the entropy of what is loosely bound.", "°C": [200, 300, 400], "forward": {"rev-vdW-DF2_zero_point_change_to_the_top_eV": -0.07, "rev-vdW-DF2_prefactor_over_the_top_at_300_°C_per_s": "4.3e+12", "log10_rate_constant_per_s": {"rev-vdW-DF2": [1.1, 3.1, 4.6], "r²SCAN+rVV10": [1.0, 3.0, 4.5], "optB88-vdW": [1.3, 3.3, 4.7], "RPBE": [0.6, 2.8, 4.3], "range": [0.7, 0.5, 0.4], "range_without_RPBE": [0.3, 0.3, 0.2]}}, "backward": {"rev-vdW-DF2_zero_point_change_to_the_top_eV": -0.01, "rev-vdW-DF2_prefactor_over_the_top_at_300_°C_per_s": "6.4e+12", "log10_rate_constant_per_s": {"rev-vdW-DF2": [0.1, 2.3, 3.9], "r²SCAN+rVV10": [-2.5, 0.2, 2.1], "optB88-vdW": [0.2, 2.5, 4.0], "RPBE": [-0.3, 2.0, 3.6], "range": [2.7, 2.3, 1.9], "range_without_RPBE": [2.7, 2.3, 1.9]}}}, "in_rev-vdW-DF2": {"apart": {"CH2CH*": "C to 1 Co and 1 Si; C to 1 Co", "CH2*": "C to 2 Si", "CH*": "C to 2 Co and 2 Si"}, "along_the_path": {"before": {"eV_against_the_top_on_the_structures_mesh": -1.05, "parting_C1–C3_Å": 1.44, "bonded": "C to 1 Co and 1 Si (×2)"}, "top": {"eV_against_the_top_on_the_structures_mesh": 0.0, "parting_C1–C3_Å": 2.06, "bonded": "C to 1 Co and 2 Si; C to 1 Co and 1 Si"}, "after": {"eV_against_the_top_on_the_structures_mesh": -0.74, "parting_C1–C3_Å": 3.04, "bonded": "C to 2 Co and 2 Si; C to 1 Co and 1 Si"}}, "at_the_top": {"bonds_to_the_slab_Å": {"C1–Co(s)": [1.83], "C1–Si(s)": [1.89, 2.25], "C3–Si(s)": [1.91], "C3–Co(s)": [2.04]}, "own_bonds_Å": {"C1–H2": 1.09, "C3–H4": 1.1, "C3–H5": 1.1}, "bader_charge_e": -1.66, "bader_charges_e": {"C1": -1.05, "H2": 0.09, "C3": -0.78, "H4": 0.05, "H5": 0.04}, "work_function_eV": {"clean": 5.09, "with_it": 4.75}, "d_band_centre_of_the_bonded_atoms_when_clean_eV": -1.17, "largest_move_of_a_slab_atom_Å": 0.53, "wavenumbers_cm-1": "376i 206 328 518 552 616 703 786 872 897 940 1340 2964 3046 3057", "structure_Å": "C1 0.00 0.00 1.21; H2 0.29 -0.14 2.25; C3 -1.37 1.53 1.42; H4 -1.05 1.99 2.35; H5 -2.16 0.78 1.58; Co(s) 0.07 1.36 -0.02; Si(s) 1.94 -0.27 0.08; Si(s) -0.64 -1.45 0.18; Si(s) -1.81 2.75 0.01"}}, "run_times": ["a search for a fragment's poses with the learned potential PET-MAD (95 atoms): 226 s on 16 vCPUs (AMD EPYC).", "a search for a step's saddles with the learned potential PET-MAD (95 atoms): 614 s on 16 vCPUs (Intel Xeon).", "rev-vdW-DF2 search for a saddle and its ends in our DFT code, with the learned potential PET-MAD choosing the steps, 2 runs (95 atoms): 309 to 1,351 s each on 16 vCPUs (AMD EPYC, Intel Xeon).", "rev-vdW-DF2 relaxation of a slab in our DFT code (90 atoms): 25 s on 16 vCPUs (AMD EPYC).", "rev-vdW-DF2 single point on a slab in our DFT code, with a search for lower electronic states, 3 runs (90 to 95 atoms): 28 to 292 s each on 16 vCPUs (AMD EPYC).", "r²SCAN+rVV10 single point on a slab in our DFT code, with a search for lower electronic states, 2 runs (90 to 95 atoms): 173 to 234 s each on 16 vCPUs (AMD EPYC, Intel Xeon).", "optB88-vdW single point on a slab in our DFT code, with a search for lower electronic states, 2 runs (90 to 95 atoms): 46 to 98 s each on 16 vCPUs (Intel Xeon).", "RPBE single point on a slab in our DFT code, with a search for lower electronic states, 2 runs (90 to 95 atoms): 50 to 57 s each on 16 vCPUs (Intel Xeon).", "searches for saddles and their ends with a learned potential, and not DFT (95 atoms): 22 s on one shared H100.", "rev-vdW-DF2 force constants of an adsorbate by finite differences in our DFT code (95 atoms): 696 s on 16 vCPUs (Intel Xeon)."]}